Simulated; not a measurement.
{"formula": "KB21H18", "space_group": "C2", "property": "point defect", "of": {"defect": "H vacancy", "site": ["H", "4c", 0.2415, 0.7826, 0.2313]}, "method": {"name": "HSE06 supercell at one k-point, with the atoms held where r²SCAN left them after a search in PBEsol, and corrected for its size", "program": "VASP 6.6.1, with our DFT code for the band gap and the permittivities, and pydefect 0.10.1 for the correction"}, "notes": ["Charges from +3 to −1 were calculated, in a supercell of 240 atoms whose images lie 12.4 Å apart. There, at one mean-value k-point, away from Γ, VASP relaxed eleven defect structures with PBEsol, and then, with r²SCAN, the best at each charge that the defect held. A relaxation stops, often at its first step in the second functional, once it is predicted to gain under 4 meV more in the first or 8 meV in the second, and that gain is counted. One that runs out of steps may have up to 50 meV left. The size correction (after Kumagai and Oba) uses a static permittivity of 3.7 to 6.0 by axis. Of three sites it is on the one that is lowest at a charge of +1, by 1.05 and 1.06 eV in PBEsol. Its other charges were started only there, and on another site its levels may differ. Of the 18 sites that H has, only three were calculated.", "Only the nearest neighbours are listed, so longer bonds may be left out.", "The remaining notes are on the crystal's structure and ground state.", "The gap in r²SCAN is typically 20 to 30% too narrow, by our tests."], "caution": "Some of these results are doubtful; see the notes after them.", "structure": {"cell": {"a": 12.555, "b": 7.132, "c": 16.903, "beta": 95.56}, "sites": [["K", "2a", 0, -0.03, 0], ["K", "2b", 0, 0.2034, 0.5], ["B", "4c", 0.0197, 0.7564, 0.7096], ["B", "4c", 0.0359, 0.7834, 0.6093], ["B", "4c", 0.0477, 0.5541, 0.6532], ["B", "4c", 0.0717, 0.6978, 0.8393], ["B", "4c", 0.0984, 0.9474, 0.6796], ["B", "4c", 0.1187, 0.5752, 0.75], ["B", "4c", 0.1231, 0.465, 0.8456], ["B", "4c", 0.1332, 0.6286, 0.5805], ["B", "4c", 0.1513, 0.8218, 0.7663], ["B", "4c", 0.1606, 0.6372, 0.9205], ["B", "4c", 0.1632, 0.0997, 0.1755], ["B", "4c", 0.164, 0.8659, 0.5963], ["B", "4c", 0.1764, 0.8574, 0.8714], ["B", "4c", 0.1863, 0.494, 0.6608], ["B", "4c", 0.2087, 0.3362, 0.1821], ["B", "4c", 0.2104, 0.218, 0.0921], ["B", "4c", 0.2363, 0.4323, 0.791], ["B", "4c", 0.2382, 0.8984, 0.6876], ["B", "4c", 0.2402, 0.1916, 0.3678], ["B", "4c", 0.2425, 0.9818, 0.108], ["B", "4c", 0.2478, 0.1609, 0.2632], ["H", "4c", 0.0192, 0.4369, 0.3597], ["H", "4c", 0.018, 0.7298, 0.15], ["H", "4c", 0.0425, 0.8267, 0.4316], ["H", "4c", 0.0656, 0.7806, 0.2692], ["H", "4c", 0.067, 0.1039, 0.6845], ["H", "4c", 0.0658, 0.3371, 0.8565], ["H", "4c", 0.071, 0.0657, 0.1788], ["H", "4c", 0.1246, 0.629, 0.983], ["H", "4c", 0.1292, 0.5558, 0.5168], ["H", "4c", 0.1576, 0.005, 0.9], ["H", "4c", 0.1495, 0.2735, 0.0388], ["H", "4c", 0.1489, 0.4618, 0.1866], ["H", "4c", 0.1575, 0.1683, 0.3954], ["H", "4c", 0.1835, 0.9703, 0.5445], ["H", "4c", 0.2057, 0.8576, 0.0672], ["H", "4c", 0.1979, 0.5192, 0.3059], ["H", "4c", 0.2153, 0.3404, 0.6489], ["H", "4c", 0.2415, 0.7826, 0.2313]], "relaxed_in": "r²SCAN", "starting_structure": "a measured one from the Crystallography Open Database"}, "values": {"host_band_gap_eV": 5.42, "stable_charges": [1, 0, -1], "transition_levels": [{"charges": "+1/0", "above_valence_band_eV": 3.02, "below_conduction_band_eV": 2.4}, {"charges": "0/-1", "above_valence_band_eV": 3.94, "below_conduction_band_eV": 1.48}]}, "ground_state": {"method": "r²SCAN", "program": "our DFT code", "energy_above_hull_meV_per_atom": 0, "magnetic_order": "none"}, "notes_on_the_results": {"notes": ["VASP then ran HSE06 on three of the defect's structures and on the perfect cell, with the atoms held. Those are the states that were stable in r²SCAN or might become so, and the hybrid hasn't tested any other charge. The valence-band top is the perfect cell's highest level, moved by r²SCAN's step from its k-point to the true top, and the gap of 5.4 eV is HSE06's by our DFT code.", "As the Fermi level rises through the gap, the defect's charge goes from +1 to 0, then −1. (+1/0) lies 3.02 eV above the valence-band top and 2.40 eV below the conduction-band bottom. (0/−1) lies 3.94 eV above the valence-band top and 1.48 eV below the conduction-band bottom.", "Counting from the valence-band top, the study from r²SCAN's energies, in the same gap, has (+1/0) at 2.92 eV; (0/−1) at 4.06 eV.", "At a charge of +1, one H atom nearby moves 1.0 Å, to lie between two empty sites, and then has 2 B at 1.38 Å. At a charge of 0, with one unpaired electron and 62% of the atoms' spin on one B, its nearest B (at first 1.18 Å away) moves about 0.15 Å outwards. At a charge of −1, its nearest B (at first 1.18 Å away) moves about 0.3 Å outwards.", "HSE06 often makes so wide a gap too narrow, by a few tenths of an eV or, in the widest, by over 2 eV, so levels may lie further from one edge or both than is given, and one just inside the true gap may be missed."], "on_the_method": {"known_error": "This sort of defect wasn't checked systematically, but donors' levels deeper than 0.1 eV were 0.3 eV from measured ones on average, and anion vacancies' 0.5 eV."}}, "run_times": {"this_property": ["Our DFT code, r²SCAN single point, 2 runs (80 atoms): 28 s (15 k-points) and 50 s (64 k-points) on 16 vCPUs (Intel Xeon).", "Our DFT code, HSE06 single point with band energies (80 atoms, 9 k-points, bands at 6 k-points): 7.2 min on 16 vCPUs (Intel Xeon).", "Our DFT code, r²SCAN single point with band energies (80 atoms, 30 k-points, bands at 4 k-points): 19 s on 16 vCPUs (Intel Xeon).", "Our DFT code, r²SCAN DFPT Γ-point phonons, permittivity and Born charges with their ground state (80 atoms, 15 k-points, further k-points of its own for the field's response): 6.6 min on 16 vCPUs (Intel Xeon).", "pydefect, finite-size charge corrections, 12 runs: 2 to 5 s each on 4 vCPUs (AMD EPYC), summing to 41 s.", "Its runs, timed or not, include those on the perfect crystal, and the semilocal search for the defect's structures."]}}